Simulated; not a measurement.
{"formula": "BN", "space_group": "F-43m", "property": "the electronic permittivity and Born charges in a chosen functional, on the same structure", "method": {"name": "the electrons' response, starting from the crystal as relaxed in r²SCAN", "program": "our DFT code", "settings": {"functional": "hse06"}, "run_in": "HSE06", "as_run": ["Our DFT code calculated the response to a field by perturbation theory in HSE06, on the structure from r²SCAN."], "by_quantity": ["birefringence: HSE06, on the structure from r²SCAN, of the electrons alone, at long wavelengths; in size", "electronic permittivity: HSE06, on the structure from r²SCAN", "refractive index: HSE06, on the structure from r²SCAN, of the electrons alone, at long wavelengths"], "in_general": "Perturbation theory in the chosen functional, with no U, gives the electrons' response to a uniform field, with local fields and exchange and correlation. The structure and magnetic order stay the ground state's, so a difference between functionals is the electrons' alone. Against about 20 crystals' measurements, the mean permittivity in PBEsol was typically 10% high, in r²SCAN 4% high and in HSE06 2% off, more at narrow gaps. Our DFT code, or in a repeat VASP, gives the permittivity and the Born charges, and our own scripts impose the crystal's symmetry and the charges' sum rule, and take square roots for the indices."}, "notes": ["Our DFT code calculated the response to a field by perturbation theory in HSE06, on the structure from r²SCAN."], "structure": {"cell": {"a": 3.61}, "sites": [["B", "4a", 0, 0, 0], ["N", "4c", 0.25, 0.25, 0.25]], "relaxed_in": "r²SCAN", "starting_structure": "a measured one from the Crystallography Open Database"}, "values": {"electronic_permittivity_in_HSE06": 4.41, "refractive_index_in_HSE06": 2.099, "birefringence_in_HSE06": 0}, "notes_on_the_results": {"notes": ["Electronic permittivity ε∞, with the ions held: 4.41. Well below the gap and above the vibrations, the mean gives a refractive index of 2.099.", "Born charges in e, as means over directions: B +1.96, N −1.96."]}, "run_times": {"this_calculation": ["Our DFT code, HSE06 single point (2 atoms, 6×6×6 k-mesh): 2 s on 16 vCPUs (Intel Xeon).", "Our DFT code, HSE06 DFPT permittivity and Born charges with their ground state (2 atoms, 6×6×6 k-mesh, 6×6×6 k-mesh for the field's response in a reduced basis, 5×5×5 k-mesh for the exact exchange in that response): 9 s on 16 vCPUs (Intel Xeon).", "Together these used 2.9 vCPU-minutes."]}}